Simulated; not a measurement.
{"formula": "FeScF6", "space_group": "R-3", "property": "orbital make-up of the electronic states", "method": {"name": "r²SCAN+U (U = 2.5 eV on Fe), with Löwdin's projections of the states", "program": "our DFT code", "known_error": "In our tests on eleven compounds of Cr to Ni, VASP's U, which acts on other orbitals than our DFT code's, gave the d states 1 to 9 points more of the valence edge, in one made the lowest empty state another band's, and moved the d states' centre up by up to 0.4 eV and the anion's p down by up to 0.6 in the five where those were compared, while another choice of orbitals often changes a share by 10 to 60% of itself."}, "notes": ["Our DFT code projects the states on free atoms' orbitals, made orthogonal by Löwdin's method, and our own script averages over energy, so counts and shares are approximate.", "A shell's centre is the mean energy of the middle 80% of its filled states, over all its element's atoms, and its marks are the means around their 10% and 90% points. Its count includes its share of the bonds, so a formally empty shell has one too.", "What a shell has below the lowest energy that is counted, as in the 2s bands of N, O and F, is left out, so its count can be short.", "Energies are from the valence-band top, and states are counted down to −12 eV. A shell may have gaps between its marks, so its centre is a mean and needn't be a level. Weight in a distant band can pull a mark far out, and the centre too.", "The U lowers the filled states of the shell that it acts on and raises the empty ones, so these figures depend on its size.", "The shares of the highest filled and the lowest empty state are means over any states that are degenerate with them. Those within 0.3 eV can differ, since a flatter band nearby can outweigh that state.", "The rest of the states lies in shells that aren't named, such as most elements' outer s, or in no orbital, as between the atoms. Most metals' empty p shells aren't projected on, so their neighbours' counts and shares take in part of that weight.", "The d shell of Sc is wide enough to take in part of the neighbours' states, so its weight in the filled states can be too high.", "The remaining notes are on the crystal's structure and ground state.", "In our tests on five chlorides and bromides, the gap in r²SCAN with a U was up to 1.5 eV too narrow. We have tested no fluoride, whose gap may be several eV too narrow.", "r²SCAN+U can choose the wrong magnetic order, or give one to a crystal that really has none."], "structure": {"cell": {"a": 5.321, "c": 13.724}, "sites": [["Fe", "3a", 0, 0, 0], ["Sc", "3b", 0, 0, 0.5], ["F", "18f", 0.0076, 0.4121, 0.7483]], "relaxed_in": "r²SCAN+U (U = 2.5 eV on Fe)", "starting_structure": "a calculated one, made by putting other elements into a structure from the Materials Project or the Crystallography Open Database and relaxing it with the learned potential PET-OMat"}, "values": {"filled_shells": {"Fe 3d": {"electrons_per_atom": 5.5, "centre_eV": -4.73, "lower_mark_eV": -6.0, "upper_mark_eV": -0.8}, "Sc 3d": {"electrons_per_atom": 1.0, "centre_eV": -2.4, "lower_mark_eV": -4.0, "upper_mark_eV": -1.0}, "F 2p": {"electrons_per_atom": 5.6, "centre_eV": -1.75, "lower_mark_eV": -3.6, "upper_mark_eV": -0.6}}, "shares_within_0.3_eV_of_the_valence_band_top_percent": {"F 2p": 71, "Fe 3d": 24, "Sc 3d": 2, "the rest": 2}, "shares_within_0.3_eV_of_the_conduction_band_bottom_percent": {"Fe 3d": 92, "F 2p": 7, "Sc 3d": 1}, "shares_of_the_highest_filled_state_percent": {"F 2p": 73, "Fe 3d": 24, "the rest": 3}, "shares_of_the_lowest_empty_state_percent": {"Fe 3d": 92, "F 2p": 5, "Sc 3d": 2}}, "ground_state": {"method": "r²SCAN+U", "program": "our DFT code", "energy_above_hull_meV_per_atom": 8, "magnetic_order": "antiferromagnetic"}, "run_times": {"this_property": ["Our DFT code, r²SCAN+U single point with density of states (16 atoms, 6×6×6 k-mesh, 12×12×12 k-mesh for the density of states, spin-polarised): 41 s on 16 vCPUs (AMD EPYC)."]}}